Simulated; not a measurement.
{"formula": "Sr2AlWO6", "space_group": "I4/mmm", "property": "a calculation that gave no result", "of": {"calculation": "magnetocrystalline anisotropy", "settings": {"functional": "r2SCAN", "self-consistent": false}}, "method": {"name": "magnetocrystalline anisotropy, for the crystal as relaxed in r²SCAN+U (U = 3 eV on W)", "program": "dft"}, "notes": ["The remaining notes are on the crystal's structure and ground state.", "The gap in r²SCAN+U may be too narrow, but a U on Mo or W can also open a gap in a crystal that is really a metal.", "The magnetic orders were compared without spin–orbit coupling, which is strong on W, and can change which is lowest.", "r²SCAN+U can choose the wrong magnetic order, or give one to a crystal that really has none.", "A U can give moments to a compound with one d electron that really has none, as it does the metal SrVO₃, and VO₂, whose ions really pair."], "caution": "The crystal's structure or ground state is in some doubt; see the notes after the results.", "structure": {"cell": {"a": 5.54, "c": 7.626}, "sites": [["Sr", "4d", 0, 0.5, 0.25], ["Al", "2a", 0, 0, 0], ["W", "2b", 0, 0, 0.5], ["O", "4e", 0, 0, 0.2503], ["O", "8h", 0.2437, 0.2437, 0]], "relaxed_in": "r²SCAN+U (U = 3 eV on W)", "starting_structure": "a calculated one, made by putting other elements into a structure from the Materials Project or the Crystallography Open Database and relaxing it with the learned potential PET-OMat"}, "ground_state": {"method": "r²SCAN+U", "program": "dft", "energy_above_hull_meV_per_atom": 15, "magnetic_order": "antiferromagnetic"}, "notes_on_the_results": {"notes": ["The anisotropy is not settled, since r²SCAN loses the gap that the crystal has in its ground state; and since the spins' response to spin–orbit coupling could not be solved in second variation. The finest k-mesh has 180 points, with a smearing of 0.1 eV.", "The remaining notes are on the crystal's structure and ground state.", "The crystal's relaxation began in space group C2/m with 10 atoms in the primitive cell, and ended within 0.03 Å of the higher symmetry of space group I4/mmm.", "The lowest calculated mixture of competing phases rests on the fitted energy of W, with which that metal's compounds are usually off by 0.1 eV for each of its atoms, and seldom by over 0.3. Alloys and other metal-rich compounds of W are left out in r²SCAN+U, and one of them might lower the mixture."]}, "run_times": {"this_calculation": ["r²SCAN single point with force-theorem magnetic anisotropy, stopped by an error (20 atoms, 48 k-points, spin-polarised): 35 s on 16 vCPUs (AMD EPYC).", "r²SCAN single point, 2 runs (20 atoms, spin-polarised): 13 s (48 k-points) and 29 s (180 k-points) on 16 vCPUs (AMD EPYC).", "pymatgen, Ewald sums of magnetic dipoles: 1 s on 4 vCPUs (Intel Xeon).", "Together these used 21 vCPU-minutes."]}}